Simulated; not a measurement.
{"formula": "RbCaAlTe3", "space_group": "Cmcm", "property": "electric field gradients and quadrupole couplings", "method": {"name": "r²SCAN+rVV10", "program": "dft", "known_error": "In our tests on 74 crystals, 83 quadrupole couplings of various elements lay typically 10% from the measured ones, and within 25% four times in five, though small ones can be far off."}, "notes": ["The gradients are for atoms at rest. Vzz is the tensor's principal value of largest size. A coupling is the size of eQVzz/h, for the isotope's tabulated quadrupole moment Q (Stone, IAEA, INDC(NDS)-0833, 2021). A site's number counts its element's sites in the structure's order.", "Spin–orbit coupling is left out, which can move the gradients at and beside Te. In our tests it moved some heavy elements' by next to nothing, and Bi's in Bi₂Se₃ by over half.", "The remaining notes are on the crystal's structure and ground state.", "The gap in r²SCAN+rVV10 is typically 20 to 30% too narrow, by our tests.", "With spin–orbit coupling a gap in r²SCAN+rVV10 is usually too narrow, so it needn't be nearer the real one than the gap without."], "caution": "Some of these results are doubtful; see the notes after them.", "values": {"sites": {"Rb": {"Vzz_1e21_V_per_m2": 0.23, "asymmetry": 0.8, "isotope": "87Rb", "quadrupole_coupling_size_MHz": 0.751, "highest_NQR_line_MHz": 0.414}, "Ca": {"Vzz_1e21_V_per_m2": 1.38, "asymmetry": 0.29, "isotope": "43Ca", "quadrupole_coupling_size_MHz": 1.36, "highest_NQR_line_MHz": 0.288}, "Al": {"Vzz_1e21_V_per_m2": -2.45, "asymmetry": 0.49, "Vzz_axis": "along c", "isotope": "27Al", "quadrupole_coupling_size_MHz": 8.69, "highest_NQR_line_MHz": 2.5}, "Te1": {"Vzz_1e21_V_per_m2": 25.9, "asymmetry": 0.87}, "Te2": {"Vzz_1e21_V_per_m2": 31.3, "asymmetry": 0.18}}}, "structure": {"cell": {"a": 4.391, "b": 16.089, "c": 12.057}, "sites": [["Rb", "4c", 0, 0.2575, 0.25], ["Ca", "4a", 0, 0, 0], ["Al", "4c", 0, 0.5457, 0.25], ["Te", "4c", 0, 0.9416, 0.25], ["Te", "8f", 0, 0.3689, 0.5693]], "relaxed_in": "r²SCAN+rVV10", "starting_structure": "a calculated one from the Open Quantum Materials Database"}, "ground_state": {"method": "r²SCAN+rVV10", "program": "dft", "energy_above_hull_meV_per_atom": 32, "magnetic_order": "none"}, "notes_on_the_results": {"notes": ["By Löwdin's projections, Al's p orbital along the axis of Vzz holds 0.68 electrons, and the two across it 0.61 each on average. These counts move charge from anions to cations, so they compare only between sites with like neighbours, and to about 0.03 electron. In our tests an imbalance of under 0.2 electron followed the gradient poorly.", "Where the asymmetry is near 1, Vzz's sign and axis say little."]}, "run_times": {"this_property": ["r²SCAN+rVV10 single point with electric field gradients (12 atoms, 120 k-points): 28 s on 4 vCPUs (Intel Xeon).", "r²SCAN+rVV10 single point (12 atoms, 120 k-points): 52 s on 4 vCPUs (Intel Xeon).", "Together these used 5.3 vCPU-minutes."]}}